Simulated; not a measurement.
{"formula": "Sc2TiPt9", "space_group": "P4/mmm", "property": "orbital make-up of the electronic states", "method": {"name": "r²SCAN, with Löwdin's projections of the states", "program": "our DFT code", "known_error": "In our tests on 61 crystals, our DFT code and VASP agreed within 0.05 eV on a centre and 1 point on a share nine times in ten, but another choice of orbitals often changes a share by 10 to 60% of itself, and typically moves a centre by 0.1 eV, or by 0.3 for an early metal's d and 0.7 for a metal's p."}, "notes": ["Our DFT code projects the states on free atoms' orbitals, made orthogonal by Löwdin's method, and our own script averages over energy, so counts and shares are approximate.", "A shell's centre is the mean energy of the middle 80% of its filled states, over all its element's atoms, and its marks are the means around their 10% and 90% points. Its count includes its share of the bonds, so a formally empty shell has one too.", "Energies are from the Fermi level, and states are counted down to −12 eV, or −17 for Sc 3d and Ti 3d. A shell may have gaps between its marks, so its centre is a mean and needn't be a level. Weight in a distant band can pull a mark far out, and the centre too.", "Densities of states are of both spins, and are converged to about 5%, except beside narrow peaks and in dips. Those at the Fermi level are averaged over about 0.1 eV, so beside a steep edge they take in its tail.", "The rest of the states lies in shells that aren't named, such as most elements' outer s, or in no orbital, as between the atoms. Most metals' empty p shells aren't projected on, so their neighbours' counts and shares take in part of that weight.", "The d shell of Sc is wide enough to take in part of the neighbours' states, so its weight in the filled states and at the Fermi level can be too high.", "These states are calculated without spin–orbit coupling, which would split Pt 5d."], "structure": {"cell": {"a": 3.958, "c": 11.877}, "sites": [["Sc", "2g", 0, 0, 0.3337], ["Ti", "1a", 0, 0, 0], ["Pt", "1c", 0.5, 0.5, 0], ["Pt", "2e", 0, 0.5, 0.5], ["Pt", "2h", 0.5, 0.5, 0.3305], ["Pt", "4i", 0, 0.5, 0.1606]], "relaxed_in": "r²SCAN", "starting_structure": "a calculated one from the Alexandria database"}, "values": {"filled_shells": {"Sc 3d": {"electrons_per_atom": 1.8, "centre_eV": -3.17, "lower_mark_eV": -5.9, "upper_mark_eV": -0.7}, "Ti 3d": {"electrons_per_atom": 2.7, "centre_eV": -3.02, "lower_mark_eV": -6.0, "upper_mark_eV": -0.6}, "Pt 5d": {"electrons_per_atom": 8.9, "centre_eV": -3.54, "lower_mark_eV": -5.8, "upper_mark_eV": -1.2}}, "states_at_the_fermi_level_per_eV_per_atom": 0.55, "mean_states_per_eV_per_atom_in_ranges_from_the_fermi_level": {"−1.5 to 0 eV": 0.76, "−0.3 to 0 eV": 0.71, "0 to 0.3 eV": 0.36, "0 to 1.5 eV": 0.53}, "shares_at_the_fermi_level_percent": {"Pt 5d": 85, "Ti 3d": 3, "Sc 3d": 3, "the rest": 9}, "states_at_the_fermi_level_per_eV_per_atom_of_its_element": {"Sc 3d": 0.1, "Ti 3d": 0.22, "Pt 5d": 0.62}}, "ground_state": {"method": "r²SCAN", "program": "our DFT code", "energy_above_hull_meV_per_atom": 0, "magnetic_order": "none"}, "notes_on_the_results": {"notes": ["Within 1.5 eV of the Fermi level the density of states, per eV and atom and averaged over about 0.1 eV, is highest (1.54) at +1.40 eV. Within 1.5 eV of the Fermi level it is lowest (0.054) at +0.60 eV."]}, "run_times": {"this_property": ["Our DFT code, r²SCAN single point with density of states (12 atoms, 243 k-points, 1,734-point k-mesh for the density of states): 24 s on 16 vCPUs (AMD EPYC)."]}}